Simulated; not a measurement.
{"series": "Wet etching by H₃PO₄, with 2 further water molecules: SiF₃ bound to N", "what_changes": "the group that leaves", "about": "These values are gathered from the members' own records, and the series may have further members that aren't given here. A pair of members is compared in the methods that have both. The methods disagree on it if two put it in opposite orders, each by more than any stated margin, and it's otherwise too close to tell if one is within that margin. Signs are counted likewise. A percentage is null where the mean size is within the margin. Agreement between methods doesn't show that they're right.", "quantities": [{"quantity": "the free-energy barrier at 25 °C, in kJ/mol, as the largest rise from the separate reactants, their complex or an intermediate", "methods_and_checks": ["Each cluster is a free molecule, whose name gives the bond that breaks after a dash, or as atoms 1 and 2 of its SMILES, and one step's rate isn't a film's etch rate. The functionals' values are def2-TZVPD single points by PySCF 2.15.1, in SMD water unless another continuum is named, on B3LYP-D4's structures, which a learned potential proposed, and with B3LYP-D4's vibrations. Any CCSD(T) is Psi4 1.11's DLPNO, with MP2's correction to the basis limit and ωB97M-V's solvation. The separate reactants are the cluster alone, and the etchant with its waters, each at 1 mol/L but for water, which is pure. Every method's barrier is along the path whose top is the lowest found by ωB97M-V, though it may start from a minimum beside that path, and every method's highest free energy is on that same path, which needn't be the lowest by the other methods. These calculations missed their check against measurements. ωB97M-V's barriers are 13 kJ/mol (17%) off on average for molecules in water, and order 49 of 53 clearly different pairs rightly, but its differences are about as far off as the measured ones are large. Against films' etch rates it's 27 kJ/mol (30%) off for Si, Ge and their compounds, and 44 (54%) too low for metals' oxides. It orders only 24 of 35 clear pairs of films rightly, and wrongly makes nitride faster than silica in dilute HF, and Ge slower than Si in H₂O₂."], "members": [{"member": "SiF₃–NHSiH₃", "note": "Associative. Its record lists a doubt.", "ωB97M-V": 47.3, "PBE0-D3(BJ)": 41.6, "r²SCAN-D4": 42.5, "LC-ωPBE-D3(BJ)": 53.1, "ωB97M-V in C-PCM": 51.5}, {"member": "SiF₃–N(SiH₃)₂", "note": "Associative.", "ωB97M-V": 41.4, "ωB97M-V in C-PCM": 42.7}]}, {"quantity": "the path's highest free energy above the separate reactants at 25 °C, in kJ/mol", "methods_and_checks": ["Each cluster is a free molecule, whose name gives the bond that breaks after a dash, or as atoms 1 and 2 of its SMILES, and one step's rate isn't a film's etch rate. The functionals' values are def2-TZVPD single points by PySCF 2.15.1, in SMD water unless another continuum is named, on B3LYP-D4's structures, which a learned potential proposed, and with B3LYP-D4's vibrations. Any CCSD(T) is Psi4 1.11's DLPNO, with MP2's correction to the basis limit and ωB97M-V's solvation. The separate reactants are the cluster alone, and the etchant with its waters, each at 1 mol/L but for water, which is pure. Every method's barrier is along the path whose top is the lowest found by ωB97M-V, though it may start from a minimum beside that path, and every method's highest free energy is on that same path, which needn't be the lowest by the other methods. These calculations missed their check against measurements. ωB97M-V's barriers are 13 kJ/mol (17%) off on average for molecules in water, and order 49 of 53 clearly different pairs rightly, but its differences are about as far off as the measured ones are large. Against films' etch rates it's 27 kJ/mol (30%) off for Si, Ge and their compounds, and 44 (54%) too low for metals' oxides. It orders only 24 of 35 clear pairs of films rightly, and wrongly makes nitride faster than silica in dilute HF, and Ge slower than Si in H₂O₂."], "members": [{"member": "SiF₃–NHSiH₃", "ωB97M-V": 32.7, "PBE0-D3(BJ)": 33.1, "r²SCAN-D4": 29.4, "LC-ωPBE-D3(BJ)": 36.1, "ωB97M-V in C-PCM": 37.3}, {"member": "SiF₃–N(SiH₃)₂", "ωB97M-V": 41.4, "ωB97M-V in C-PCM": 42.7}]}, {"quantity": "the free energy of the whole reaction with the neutral reagent, between separate molecules with no explicit water at 25 °C, in kJ/mol", "methods_and_checks": ["Each cluster is a free molecule, whose name gives the bond that breaks after a dash, or as atoms 1 and 2 of its SMILES, and one step's rate isn't a film's etch rate. The functionals' values are def2-TZVPD single points by PySCF 2.15.1, in SMD water unless another continuum is named, on B3LYP-D4's structures, which a learned potential proposed, and with B3LYP-D4's vibrations. Any CCSD(T) is Psi4 1.11's DLPNO, with MP2's correction to the basis limit and ωB97M-V's solvation. The separate reactants are the cluster alone, and the etchant with its waters, each at 1 mol/L but for water, which is pure.", "Against eight measured equilibria, ωB97M-V's net reactions are 28 kJ/mol (109%) too favourable for the four in which HF replaces a borate's OH, and 6 (47%) off on average for the rest."], "members": [{"member": "SiF₃–NHSiH₃", "ωB97M-V": -6.0, "PBE0-D3(BJ)": -4.5, "r²SCAN-D4": -9.4, "LC-ωPBE-D3(BJ)": -3.5, "CCSD(T)": -8.1, "ωB97M-V in C-PCM": -10.7}, {"member": "SiF₃–N(SiH₃)₂", "ωB97M-V": -13.8, "PBE0-D3(BJ)": -12.5, "r²SCAN-D4": -17.3, "LC-ωPBE-D3(BJ)": -10.6, "CCSD(T)": -16.5, "ωB97M-V in C-PCM": -17.0}], "agreement": {"margin": 4.0, "all methods": {"on_each_member's_sign": {"agree": 1, "disagree": 0, "too_close_to_tell": 1}, "on_each_pair's_order": {"agree": 1, "disagree": 0}}, "PBE0-D3(BJ) against ωB97M-V": {"on_each_member's_sign": {"agree": 2, "disagree": 0}, "on_each_pair's_order": {"agree": 1, "disagree": 0}, "mean_difference": 1.4, "mean_absolute_difference_as_percent_of_the_mean_size": 14.1, "mean_absolute_difference_in_changes_between_members_as_percent_of_their_mean_size": 2.6}, "r²SCAN-D4 against ωB97M-V": {"on_each_member's_sign": {"agree": 2, "disagree": 0}, "on_each_pair's_order": {"agree": 1, "disagree": 0}, "mean_difference": -3.45, "mean_absolute_difference_as_percent_of_the_mean_size": 34.8, "mean_absolute_difference_in_changes_between_members_as_percent_of_their_mean_size": 1.3}, "LC-ωPBE-D3(BJ) against ωB97M-V": {"on_each_member's_sign": {"agree": 1, "disagree": 0, "too_close_to_tell": 1}, "on_each_pair's_order": {"agree": 1, "disagree": 0}, "mean_difference": 2.85, "mean_absolute_difference_as_percent_of_the_mean_size": 28.8, "mean_absolute_difference_in_changes_between_members_as_percent_of_their_mean_size": 9.0}, "CCSD(T) against ωB97M-V": {"on_each_member's_sign": {"agree": 2, "disagree": 0}, "on_each_pair's_order": {"agree": 1, "disagree": 0}, "mean_difference": -2.4, "mean_absolute_difference_as_percent_of_the_mean_size": 24.2, "mean_absolute_difference_in_changes_between_members_as_percent_of_their_mean_size": 7.7}, "ωB97M-V in C-PCM against ωB97M-V": {"on_each_member's_sign": {"agree": 2, "disagree": 0}, "on_each_pair's_order": {"agree": 1, "disagree": 0}, "mean_difference": -3.95, "mean_absolute_difference_as_percent_of_the_mean_size": 39.9, "mean_absolute_difference_in_changes_between_members_as_percent_of_their_mean_size": 19.2}}}]}